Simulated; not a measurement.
{"formula": "Pd3InAl2", "space_group": "P4/mmm", "property": "plasma frequency and Fermi velocity", "method": {"name": "r²SCAN", "program": "The DFT code and BoltzTraP2 26.3.1", "known_error": "In our tests on 28 metals, its plasma frequencies missed the measured ones by 13% in the median and were mostly too high, most of all in the magnets Fe and FeSn, at 1.7 and 2.6 times the measured."}, "notes": ["BoltzTraP2 interpolated the bands from 528 irreducible k-points. The sums over the Fermi surface are at 300 K, without spin–orbit coupling. The plasma frequency is Drude's, unscreened. All electrons are taken to have one mean free path λ, which isn't calculated. Correlations that make electrons heavier are left out."], "values": {"plasma_frequency_eV": 7.01, "rms_fermi_velocity_1e5_m_per_s": 10.7, "resistivity_times_mean_free_path_1e-16_ohm_m2": 10.9, "lowest_plasma_frequency_eV": 5.53, "highest_plasma_frequency_eV": 7.64, "resistivity_times_mean_free_path_along_best_axis_1e-16_ohm_m2": 9.07, "resistivity_times_mean_free_path_along_worst_axis_1e-16_ohm_m2": 18.3}, "structure": {"cell": {"a": 3.091, "c": 9.61}, "sites": [["Pd", "1a", 0, 0, 0], ["Pd", "2g", 0, 0, 0.303], ["In", "1d", 0.5, 0.5, 0.5], ["Al", "2h", 0.5, 0.5, 0.157]], "relaxed_in": "r²SCAN", "starting_structure": "a calculated one from the Alexandria database"}, "ground_state": {"method": "r²SCAN", "program": "dft", "energy_above_hull_meV_per_atom": 17, "magnetic_order": "none"}, "notes_on_the_results": {"notes": ["The plasma frequency is 7.64 eV in the ab plane and 5.53 along c, with a root mean square of 7.01. On their own k-mesh, these sums have 0.25 states per eV and atom at the Fermi level.", "The resistivity times λ is 9.07 × 10⁻¹⁶ Ω m² in the ab plane and 18.3 along c, with a harmonic mean of 10.9."]}, "run_times": {"this_property": ["r²SCAN single point with band energies, 4 runs (6 atoms, 486 k-points): from 10 s (bands at 90 k-points) to 18 s (bands at 320 k-points) on 4 vCPUs (AMD EPYC), summing to 59 s.", "r²SCAN single point with band energies (6 atoms, 486 k-points, bands at 528 k-points): 10 s on 16 vCPUs (AMD EPYC).", "BoltzTraP2, band interpolation and Boltzmann transport, 3 runs (6 atoms, 4 bands): from 10 s (528 irreducible k-points) to 11 s (216 irreducible k-points) on 4 vCPUs (Intel Xeon), summing to 32 s.", "Together these used 8.7 vCPU-minutes."]}}